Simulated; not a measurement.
{"formula": "Ti2Ta2NbB6", "space_group": "Cmmm", "property": "plasma frequency and Fermi velocity", "method": {"name": "r²SCAN", "program": "The DFT code and BoltzTraP2 26.3.1", "known_error": "In our tests on 28 metals, its plasma frequencies missed the measured ones by 13% in the median and were mostly too high, most of all in the magnets Fe and FeSn, at 1.7 and 2.6 times the measured."}, "notes": ["BoltzTraP2 interpolated the bands from 818 irreducible k-points. The sums over the Fermi surface are at 300 K, without spin–orbit coupling. The plasma frequency is Drude's, unscreened. All electrons are taken to have one mean free path λ, which isn't calculated. Correlations that make electrons heavier are left out."], "structure": {"cell": {"a": 3.095, "b": 22.518, "c": 3.276}, "sites": [["Ti", "4i", 0, 0.3863, 0], ["Ta", "4j", 0, 0.1931, 0.5], ["Nb", "2a", 0, 0, 0], ["B", "4i", 0, 0.2727, 0], ["B", "4j", 0, 0.0824, 0.5], ["B", "4j", 0, 0.4595, 0.5]], "relaxed_in": "r²SCAN", "starting_structure": "a calculated one from the Open Quantum Materials Database"}, "values": {"plasma_frequency_eV": 3.71, "rms_fermi_velocity_1e5_m_per_s": 5.47, "resistivity_times_mean_free_path_1e-16_ohm_m2": 20.4, "lowest_plasma_frequency_eV": 3.07, "highest_plasma_frequency_eV": 4.51, "resistivity_times_mean_free_path_along_best_axis_1e-16_ohm_m2": 14.5, "resistivity_times_mean_free_path_along_worst_axis_1e-16_ohm_m2": 29.3}, "ground_state": {"method": "r²SCAN", "program": "dft", "energy_above_hull_meV_per_atom": 18, "magnetic_order": "none"}, "notes_on_the_results": {"notes": ["The plasma frequency is 4.51 eV along a, 3.41 along c and 3.07 along b, with a root mean square of 3.71. On their own k-mesh, these sums have 0.18 states per eV and atom at the Fermi level.", "The resistivity times λ is 14.5 × 10⁻¹⁶ Ω m² along a, 22.7 along c and 29.3 along b, with a harmonic mean of 20.4."]}, "run_times": {"this_property": ["r²SCAN single point with band energies, 5 runs (11 atoms, 560 k-points): from 9 s (bands at 128 k-points) to 14 s (bands at 818 k-points) on 16 vCPUs, summing to 60 s.", "BoltzTraP2, band interpolation and Boltzmann transport, 3 runs (11 atoms, 6 bands): from 4 s (417 irreducible k-points) to 7 s (818 irreducible k-points) on 4 vCPUs (AMD EPYC), summing to 16 s.", "Together these used 17 vCPU-minutes."]}}